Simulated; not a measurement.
{"formula": "MgPd2Au3", "space_group": "P-1", "property": "Mössbauer parameters", "of": {"nucleus": "197Au"}, "method": {"name": "r²SCAN", "program": "dft", "known_error": "Those of linear gold(I) were 11 to 38% too small, and those of square-planar gold(III) up to 1.9 mm/s off, most of all where the measured one is near zero."}, "notes": ["Spin–orbit coupling is left out, which can move the gradients at and beside Au. In our tests it moved some heavy elements' by next to nothing, and Bi's in Bi₂Se₃ by over half."], "structure": {"cell": {"a": 4.951, "b": 6.439, "c": 6.988, "alpha": 112.14, "beta": 90.7, "gamma": 105.33}, "sites": [["Mg", "2i", 0.1294, 0.1216, 0.3583], ["Pd", "2i", 0.2096, 0.876, 0.9582], ["Pd", "2i", 0.4448, 0.1257, 0.7028], ["Au", "2i", 0.0354, 0.3653, 0.7835], ["Au", "2i", 0.2971, 0.636, 0.5447], ["Au", "2i", 0.3719, 0.3666, 0.1205]], "relaxed_in": "r²SCAN", "starting_structure": "a calculated one from the Alexandria database"}, "values": {"sites": {"Au1": {"isomer_shift_mm_per_s": null, "quadrupole_splitting_mm_per_s": 1.05, "Vzz_1e21_V_per_m2": 9.11, "asymmetry": 0.74, "Vzz_axis": "at 47° to its shortest bond (to Mg)"}, "Au2": {"isomer_shift_mm_per_s": null, "quadrupole_splitting_mm_per_s": -1.07, "Vzz_1e21_V_per_m2": -9.35, "asymmetry": 0.71, "Vzz_axis": "at 90° to its shortest bond (to Mg)"}, "Au3": {"isomer_shift_mm_per_s": null, "quadrupole_splitting_mm_per_s": 0.84, "Vzz_1e21_V_per_m2": 7.45, "asymmetry": 0.65, "Vzz_axis": "along its bonds to Au and Mg"}}}, "ground_state": {"method": "r²SCAN", "program": "dft", "energy_above_hull_meV_per_atom": 55, "magnetic_order": "none"}, "notes_on_the_results": {"notes": ["The parameters are for atoms at rest. Velocities are for the γ ray of 77.3 keV. The splitting has the sign of eQVzz, for the ground level's tabulated quadrupole moment Q of +547 mb (Stone, IAEA, INDC(NDS)-0833, 2021). A site's number counts its element's sites in the structure's order.", "At Au1 the isomer shift comes out as +0.92 mm/s.", "At Au2 the isomer shift comes out as +1.26 mm/s.", "At Au3 the isomer shift comes out as +0.73 mm/s.", "By Löwdin's projections in the DFT code, Au1's d orbitals hold 9.77 electrons, and dxy + dx²−y² − (dxz + dyz)/2 − dz² is −0.01, with z along the axis of Vzz; Au2's d orbitals hold 9.78 electrons, and dxy + dx²−y² − (dxz + dyz)/2 − dz² is +0.02, with z along the axis of Vzz; Au3's d orbitals hold 9.75 electrons, and dxy + dx²−y² − (dxz + dyz)/2 − dz² is −0.01, with z along the axis of Vzz. These counts move charge from anions to cations, so they compare only between sites with like neighbours, and to about 0.03 electron. A positive imbalance makes Vzz more positive, but uneven p orbitals, which aren't counted, often outweigh it.", "The isomer shift is against a source in Pt, from the density at the nucleus by a straight line that is fitted to the measured shifts of 12 sites. It misses those by nearly a fifth of their range, so the shift isn't given as a value."]}, "run_times": {"this_property": ["r²SCAN single point with electric field gradients (12 atoms, 1,053 k-points): 46 s on 16 vCPUs (Intel Xeon).", "r²SCAN single point with electric field gradients on a coarser k-mesh as a check (12 atoms, 448 k-points): 93 s on 16 vCPUs (Intel Xeon).", "r²SCAN single point (12 atoms, 448 k-points): 64 s on 16 vCPUs (Intel Xeon).", "Together these used 54 vCPU-minutes."]}}